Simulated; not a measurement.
{"property": "adsorption energy", "adsorbate": "HNMe2", "adsorbate_name": "dimethylamine", "adsorbate_formula": "C2H7N", "surface": "bare Pt(111)", "series": ["Adsorption of HNMe2 on the close-packed faces of bare metals, changing the metal"], "definition": "The energy of the slab with one adsorbate, less those of the relaxed clean slab and the free adsorbate, so that a negative one means binding. It has no zero-point, thermal or spin–orbit term.", "method": "Plane-wave PAW DFT, with a dipole correction and Gaussian smearing of 0.2 eV, extrapolated to none. r²SCAN+rVV10 relaxed the slabs at a cutoff of 570 eV with a Γ-centred 3×3 mesh. rev-vdW-DF2 and vdW-DF2 each relaxed the lowest structure and its references again, with no search of its own (so a looser form may be lower in it) and with the slab scaled to its own lattice, at 510 eV (570 for vdW-DF2). The free adsorbate is in a box, at Γ with 0.01 eV of smearing, relaxed from a conformer that the learned potential OrbMol chose. The DFT code's cutoffs are the middle of a smooth edge, and its single points have its search for lower electronic states. The slab's runs have no spin.", "slab": "The slab was cut from the bulk crystal, with 4 atomic layers. The lowest 2 are held at the bulk's places. Its cell has 64 Pt, and one adsorbate on one side, which is 0.94 per nm².", "search": "The learned potential PET-MAD with D3 and another learned potential proposed poses from 240 starts and 48 further moves. DFT took a few steps in 2 trials, and went on to relax 2. The search was for the whole molecule, and didn't look for its reactions, whose products may lie much lower. Starts were put in contact, so a barrier may lie between the gas and a structure here.", "known_errors": "Against 16 measured energies of NH₃ and small organic molecules on Cu, Ag, Au and Pt, r²SCAN+rVV10 failed our check. It missed them by 0.22 eV on average (31% of their mean), always binding too strongly, and changes between like cases by 0.22 eV (42%). The other methods' errors in the energies were 11% in rev-vdW-DF2, 34% in vdW-DF2 and 55% in RPBE (4 cases). Against the RPA on its own structures, on Cu, Ru, Mo and TiN, r²SCAN+rVV10 bound molecules more strongly by 0.42 eV on average (44%, in 38 cases), and atoms and radicals by 0.45 eV (12%, in 17). rev-vdW-DF2 did so by 21% and 13%. In 70 random cases, two searches that were at least as thorough as this one differed by over 0.05 eV in five (by up to 1.2 eV, or about 50%), and in a sixth only one of them found a minimum with the molecule whole. So a lower structure is missed in a few per cent or more. In 25 cases, 1.3 to 2 times the area moved the energy by 0.02 eV on average (1%), and 0.19 at most. On ten metallic faces two more held layers moved CO's and O's energies by 0.06 eV on average (2%), and by 0.13 at most.", "notes": ["The energies here count from the unsheared slab, with the crystal's own stacking."], "adsorption_energy_eV": {"r²SCAN+rVV10": -1.7, "rev-vdW-DF2": -1.48, "vdW-DF2": -1.15}, "agreement": "The 3 functionals agree on the sign. They span 0.55 eV, or 32% of r²SCAN+rVV10's value.", "log10_of_the_desorption_rate_per_s": {"about": "Only an estimate, which takes the binding energy for the barrier. Its prefactor of 1e16 per second is assumed, and could be off by two or three powers of ten. Each 0.1 eV of error in the energy is about another, and r²SCAN+rVV10 mostly binds too strongly, so the true rate is probably higher, and may lie outside the range. A reaction may come first.", "150 °C": {"r²SCAN+rVV10": -4, "range_over_the_functionals": [-4, 2]}, "300 °C": {"r²SCAN+rVV10": 1, "range_over_the_functionals": [1, 6]}}, "in_r²SCAN+rVV10": {"geometry": {"about": "A bond here is a distance within 0.4 Å of the sum of two covalent radii, or 0.3 Å with H.", "binding": "Its N is bonded to 1 Pt of the surface.", "bonds_to_the_surface": {"adsorbate N (which had bonds to 2 C and 1 H) to surface Pt": {"ang": [2.13], "bond_index_ICOBI": [0.4]}}, "height_of_its_lowest_N_over_the_outermost_Pt_ang": 2.25, "its_most_changed_bonds_free_and_adsorbed_ang": {"C–N": [[1.452, 1.478], [1.452, 1.478]]}, "angles_free_and_adsorbed_deg": {"at its bonded N": [[109.4, 109.4, 112.1], [108.2, 108.2, 110.4]]}, "largest_move_in_the_slab_but_for_H_ang": {"Pt": 0.14}, "shortest_distance_to_its_periodic_images_ang": 6.98}, "parts_of_the_energy_eV": {"straining_the_slab": 0.09, "straining_the_adsorbate": 0.05, "joining_the_two_in_those_shapes": -1.84}, "rVV10's_term_within_the_whole_eV": -0.41, "bader_charges_e": {"net_on_the_adsorbate's_atoms": 0.28, "at_its_closest_bonds_before_and_after": {"adsorbate N (which had bonds to 2 C and 1 H)": [-1.03, -0.98], "surface Pt": [-0.05, 0.14]}}, "dipole_of_the_free_adsorbate_debye": 0.97, "work_function_clean_and_covered_eV": [5.82, 4.52], "d_band_centre_of_the_clean_site_from_the_fermi_level_eV": {"Pt": -2.36}, "other_relaxed_structures": [{"binding": "2 of its H are each bonded to 1 Pt of the surface.", "closest_bonds": ["adsorbate H (which had bonds to 1 C) to surface Pt, 1.95 Å", "adsorbate H (which had bonds to 1 C) to surface Pt, 1.95 Å"], "energy_from_the_same_zero_eV": -0.93}], "structure": {"about": "In Å, from the slab's nearest atom, with z along the outward normal.", "cell_ang": [[11.102, 0.0, 0.0], [-5.551, 9.615, 0.0], [0.0, 0.0, 28.0]], "adsorbate": ["C 0.80 0.98 2.78", "N -0.15 0.06 2.12", "C -0.11 -1.27 2.78", "H 0.68 1.98 2.35", "H 0.59 1.01 3.86", "H 1.81 0.64 2.61", "H -1.09 0.44 2.22", "H -0.89 -1.90 2.35", "H -0.27 -1.14 3.85", "H 0.86 -1.73 2.60"], "nearest_atoms_of_the_slab": ["Pt 0.00 0.00 0.00", "Pt -1.41 -2.43 -0.16", "Pt 1.40 2.44 -0.16", "Pt 1.40 -2.43 -0.15", "Pt -2.81 0.00 -0.14", "Pt 2.80 0.00 -0.14", "Pt -1.41 2.43 -0.14", "Pt -0.01 4.82 -0.13", "Pt -0.01 -4.81 -0.14", "Pt 4.16 2.41 -0.13"]}}, "as_the_other_functionals_relaxed_it": {"rev-vdW-DF2": {"lattice_longer_by_percent": 0.7, "bond_from_its_N_to_Pt_ang": 2.15}, "vdW-DF2": {"lattice_longer_by_percent": 4.9, "bond_from_its_N_to_Pt_ang": 2.25}}, "orbital_levels_from_the_vacuum_eV": {"about": "An empty level within 1.2 eV of the vacuum is left out.", "r²SCAN+rVV10": {"free_adsorbate": {"highest_filled": -5.28}}}, "runs_below": "They are those on the slab with its adsorbate, and any that ran out of memory. The references' had like inputs, and are left out with their warnings. The first steps were stopped after six on purpose, which the DFT code can call a failure.", "run_times": ["relaxations with a learned potential, and not DFT (74 atoms): 6 s on one shared H100.", "search for poses with the learned potential PET-MAD-S 1.6.0 and D3 (74 atoms): 1,237 s on 16 vCPUs (AMD EPYC).", "r²SCAN+rVV10 first steps from several poses in the DFT code (74 atoms): 1,110 s on 8 vCPUs (AMD EPYC).", "r²SCAN+rVV10 relaxation, 2 runs (74 atoms): 205 to 283 s each on 8 vCPUs (AMD EPYC, Intel Xeon).", "r²SCAN+rVV10 single point, 2 runs (74 atoms): 1,036 to 1,065 s each on 8 vCPUs (AMD EPYC).", "rev-vdW-DF2 relaxation (74 atoms): 778 s on 8 vCPUs (AMD EPYC).", "rev-vdW-DF2 single point (74 atoms): 126 s on 8 vCPUs (AMD EPYC).", "vdW-DF2 relaxation (74 atoms): 682 s on 8 vCPUs (AMD EPYC).", "vdW-DF2 single point (74 atoms): 82 s on 16 vCPUs (AMD EPYC)."]}